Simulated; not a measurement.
{"material": "amorphous SiO₂/largely crystalline HfO₂ with an oxide layer of 50% B and 50% Ba, at 10.9×10¹⁴ cations/cm²", "family": "thinner and thicker dipole layers between amorphous silica and largely crystalline hafnia", "design": {"dopant": "B", "codopant": "Ba", "share": 50, "cations": 12}, "added_cations_1e14_per_cm2": {"B": 5.44, "Ba": 5.44}, "method": "Learned potentials made this structure. NEP89 quenched the two films, and PET-MAD relaxed them, and then, with every mass set to 25 u, melted the middle of the stack at 5000 K, held it at 3200 K for 4.5 ps, cooled it to 1400 K in 9 ps and then to 100 K, and relaxed it. r²SCAN at 500 eV (PAW, Γ point, dipole correction) then relaxed it for up to 12 steps, towards 0.12 eV/Å. Atoms tagged 0 stayed where the potentials put them, and those tagged 2 moved as one body. The undoped stacks' and crystalline oxides' values were calculated beforehand in the DFT code, with the same PAW files. A threshold shift is the vacuum step of a blank, which is the same stack with a layer of HfO₂, less this stack's. The blank's layer has as many cations as this one. What HSE06 adds to the blank is taken from a blank with eight. No cell was tested for whether bonds still join the silica to the hafnia.", "check_against_measurements": "At this dose the method failed its check. With La, Al and Y, mean shifts from the blank were 0.37 V off, where predicting no shift gives 0.29, though the three came out in the measured order. From the stack with no layer, which wasn't the check's zero, they were 0.20 V off. The measured values were interpolated or scaled from other doses, and the other elements and quantities are unchecked at this one. No measured shift was compared for B. No measured shift was compared for Ba.", "limits": "There is no silicon channel, gate metal or fixed charge, and the layer was put at the interface by hand. The potentials have no explicit long-range electrostatics. PET-MAD's energies favour large dipoles more than r²SCAN's do, so it probably exaggerates differences between layers. The slab's free faces can set its gap. The melt's height is fixed by an assumed volume for each oxide, which the added thickness mostly repeats.", "note": "This is one small glass. Its step scatters from glass to glass by 0.6 to 1.2 V, depending on the layer, so only the mean of many is a prediction. A state's shares are as the DFT code divides it among the atoms, and another division would give other shares.", "zero_of_the_shifts": "The blank only adds HfO₂ to HfO₂, which should shift nothing, yet its vacuum step lies 0.41 ± 0.05 V from that of the stack with no layer, for an unknown cause. So the zero of these shifts is unsure by about that much, and those from the blank were mostly more negative than the measured ones.", "threshold_shift_of_all_cells_V": {"mean": -1.171, "standard_error": 0.091, "cells": 126, "mean_from_the_stack_with_no_layer": -0.758}, "r2SCAN": {"vacuum_step_hafnia_less_silica_eV": -0.918, "slab_gap_eV": 4.029, "highest_filled_state_shares": {"O": 0.96, "Si": 0.02, "Hf": 0.0, "B": 0.02, "Ba": 0.01}, "lowest_empty_state_shares": {"O": 0.41, "Si": 0.0, "Hf": 0.58, "B": 0.0, "Ba": 0.01}, "threshold_shift_V": -0.809, "largest_force_left_eV_per_angstrom": 1.412, "dopants": {"B": {"effective_coordination_number": 2.95, "oxygen_bond_angstrom": 1.376, "share_of_its_oxygens_on_Si": 0.24, "share_of_its_oxygens_on_Hf": 0.53}, "Ba": {"effective_coordination_number": 5.53, "oxygen_bond_angstrom": 2.69, "share_of_its_oxygens_on_Si": 0.41, "share_of_its_oxygens_on_Hf": 0.52}}, "Si_O_Si_bridges": 43, "oxygens_on_one_Si": 10, "O_O_bonds": 0}, "structure_from_the_learned_potentials": {"cell_angstrom": [10.5, 10.5, 30.0], "elements": "O O O Si O Si Si Si Si O O O Si O O Si O O Si O Si O O Si O Si O Si O Si O O O O O Si O O Si O Si O O O O O O Si O O O O O O O Si O Si Si Si Si O Si O O O O O Si O O O O Hf O Hf Hf O O O O O O O O O Hf Hf O O O Hf O Hf O O O O Hf O Hf O O O Hf O Hf Hf O O O O Hf Hf Hf O Hf Hf O Hf O O O Hf Hf Hf O O O Hf O Hf O O O O O O O O Hf O O O O B O O B B Ba O O O B O O Ba O O O B Ba O Ba Ba B O Ba O O", "tags": "101001111001011111000011000010001111110101010010000100011110101101010100221221221222211121211122222122112111212212211112111122121221112121111222111111111111111111111111111", "positions_angstrom": [[5.888, 6.285, 10.528], [8.64, 5.703, 7.442], [2.196, 9.792, 9.083], [5.654, 4.928, 6.633], [6.681, 10.021, 8.742], [5.351, 0.322, 8.455], [2.722, 7.535, 12.975], [4.321, 6.707, 10.566], [1.896, 4.996, 9.21], [6.353, 4.644, 8.079], [8.553, 8.902, 7.324], [1.539, 6.383, 12.566], [1.719, 0.686, 8.423], [8.914, 2.085, 10.594], [7.77, 3.705, 12.447], [9.994, 0.902, 10.387], [4.415, 9.698, 7.732], [10.404, 0.273, 11.782], [2.967, 1.622, 5.854], [2.766, 3.223, 5.543], [8.082, 9.222, 8.822], [2.188, 3.916, 7.912], [7.909, 7.88, 9.708], [1.665, 4.776, 12.198], [8.873, 7.211, 5.295], [7.969, 4.474, 8.289], [9.904, 9.843, 5.283], [2.728, 4.519, 6.497], [0.85, 4.106, 13.415], [0.227, 0.651, 5.824], [0.451, 7.987, 6.665], [4.494, 1.259, 5.361], [6.278, 2.663, 10.605], [9.241, 10.152, 9.545], [8.198, 4.397, 9.87], [3.4, 8.806, 8.621], [0.89, 1.434, 9.633], [6.406, 8.491, 11.788], [8.563, 2.838, 5.901], [3.228, 4.34, 12.3], [8.208, 5.837, 5.872], [4.687, 0.754, 9.864], [2.876, 1.287, 7.448], [4.053, 1.877, 12.077], [8.455, 3.114, 7.515], [5.592, 3.574, 5.767], [7.248, 4.444, 14.633], [9.53, 8.482, 6.111], [0.432, 0.506, 7.44], [6.58, 5.996, 5.824], [1.726, 0.815, 5.162], [3.298, 5.686, 9.753], [4.114, 5.325, 6.758], [0.811, 6.047, 8.451], [7.326, 1.817, 5.486], [7.129, 7.245, 11.055], [4.771, 9.66, 13.666], [3.981, 3.147, 13.095], [6.15, 9.641, 12.898], [1.43, 6.865, 7.199], [5.354, 1.447, 11.177], [1.761, 5.754, 6.048], [7.787, 3.192, 10.908], [1.195, 4.524, 10.62], [8.563, 4.352, 5.216], [4.166, 8.164, 9.865], [5.712, 1.647, 7.6], [6.362, 0.532, 12.038], [5.797, 2.002, 6.029], [8.272, 6.614, 11.946], [2.737, 7.598, 7.829], [9.898, 2.016, 5.52], [8.288, 2.931, 23.024], [9.762, 9.93, 24.409], [4.377, 4.764, 20.58], [9.764, 2.93, 24.409], [1.925, 8.18, 23.306], [6.787, 8.16, 21.208], [0.558, 4.678, 24.777], [3.038, 6.43, 23.021], [5.518, 3.512, 13.407], [5.759, 6.432, 22.827], [8.617, 1.181, 24.838], [3.366, 4.68, 24.835], [8.286, 6.433, 23.025], [1.734, 2.852, 19.193], [5.566, 2.913, 20.663], [2.893, 8.34, 18.95], [0.557, 8.181, 24.78], [6.104, 7.407, 17.091], [5.758, 9.93, 22.828], [3.034, 1.164, 19.539], [2.863, 3.961, 16.979], [0.64, 6.525, 20.654], [0.511, 2.929, 22.821], [5.806, 1.18, 24.784], [3.04, 2.93, 23.021], [8.617, 8.182, 24.838], [4.512, 2.929, 24.411], [4.168, 10.074, 18.834], [7.175, 1.182, 23.313], [3.365, 1.181, 24.834], [4.661, 5.63, 17.94], [2.786, 7.978, 16.919], [7.177, 4.681, 23.311], [1.619, 6.152, 15.743], [5.666, 6.394, 20.775], [0.461, 9.835, 20.736], [0.509, 9.929, 22.822], [6.93, 4.693, 21.145], [0.509, 6.431, 22.822], [8.618, 4.683, 24.837], [5.678, 9.864, 20.559], [7.173, 8.182, 23.314], [1.927, 4.679, 23.306], [1.741, 1.153, 21.199], [1.698, 4.186, 15.442], [3.096, 4.517, 18.894], [6.796, 2.961, 19.039], [4.509, 9.93, 24.412], [1.881, 8.228, 21.119], [4.247, 2.727, 19.008], [1.408, 4.642, 21.158], [8.207, 4.561, 19.249], [1.926, 1.181, 23.305], [9.762, 6.431, 24.409], [9.909, 8.258, 20.371], [5.806, 4.68, 24.782], [9.088, 3.284, 20.492], [4.51, 6.429, 24.412], [5.761, 2.93, 22.827], [8.173, 1.368, 19.227], [1.662, 9.971, 19.096], [6.98, 10.162, 19.155], [3.364, 8.18, 24.833], [9.181, 2.979, 18.032], [0.557, 1.181, 24.777], [6.966, 1.269, 21.124], [2.096, 6.396, 19.185], [8.92, 0.308, 17.62], [0.444, 2.817, 20.73], [3.037, 9.931, 23.022], [8.286, 9.931, 23.025], [5.805, 8.18, 24.786], [3.074, 7.573, 14.588], [8.3, 0.541, 16.411], [3.136, 2.884, 14.458], [9.679, 5.832, 19.561], [2.483, 7.225, 15.798], [9.384, 3.9, 17.036], [10.321, 8.204, 11.33], [10.385, 3.784, 16.091], [4.44, 1.1, 20.946], [9.61, 8.703, 13.924], [8.691, 9.562, 14.367], [9.049, 0.04, 15.307], [8.558, 4.998, 17.153], [1.34, 0.361, 13.707], [7.069, 1.094, 16.328], [2.044, 8.874, 12.509], [4.504, 7.943, 20.11], [5.774, 6.42, 17.914], [8.454, 8.145, 18.268], [3.972, 6.951, 12.13], [5.231, 9.547, 16.093], [9.203, 5.949, 14.242], [6.858, 3.909, 13.489], [7.324, 9.499, 14.056], [5.731, 3.359, 16.442], [9.824, 0.904, 20.282], [6.716, 6.145, 18.997]]}, "structure_after_r2SCAN": {"cell_angstrom": [10.5, 10.5, 30.0], "elements": "O O O Si O Si Si Si Si O O O Si O O Si O O Si O Si O O Si O Si O Si O Si O O O O O Si O O Si O Si O O O O O O Si O O O O O O O Si O Si Si Si Si O Si O O O O O Si O O O O Hf O Hf Hf O O O O O O O O O Hf Hf O O O Hf O Hf O O O O Hf O Hf O O O Hf O Hf Hf O O O O Hf Hf Hf O Hf Hf O Hf O O O Hf Hf Hf O O O Hf O Hf O O O O O O O O Hf O O O O B O O B B Ba O O O B O O Ba O O O B Ba O Ba Ba B O Ba O O", "tags": "101001111001011111000011000010001111110101010010000100011110101101010100221221221222211121211122222122112111212212211112111122121221112121111222111111111111111111111111111", "positions_angstrom": [[5.929, 6.22, 10.41], [8.64, 5.703, 7.442], [2.227, 9.785, 9.053], [5.654, 4.928, 6.633], [6.681, 10.021, 8.742], [5.351, 0.284, 8.382], [2.744, 7.343, 12.876], [4.369, 6.66, 10.474], [1.903, 4.971, 9.188], [6.353, 4.644, 8.079], [8.553, 8.902, 7.324], [1.576, 6.194, 12.466], [1.719, 0.686, 8.423], [8.979, 2.023, 10.609], [7.81, 3.628, 12.397], [10.033, 0.821, 10.423], [4.431, 9.661, 7.646], [10.438, 0.133, 11.792], [2.967, 1.622, 5.854], [2.766, 3.223, 5.543], [8.082, 9.222, 8.822], [2.188, 3.916, 7.912], [7.91, 7.87, 9.678], [1.763, 4.589, 12.14], [8.873, 7.211, 5.295], [7.969, 4.474, 8.289], [9.904, 9.843, 5.283], [2.728, 4.519, 6.497], [0.95, 3.841, 13.306], [0.227, 0.651, 5.824], [0.451, 7.987, 6.665], [4.494, 1.259, 5.361], [6.338, 2.54, 10.531], [9.256, 10.117, 9.543], [8.221, 4.333, 9.855], [3.429, 8.802, 8.588], [0.909, 1.386, 9.66], [6.432, 8.327, 11.829], [8.563, 2.838, 5.901], [3.34, 4.2, 12.259], [8.208, 5.837, 5.872], [4.663, 0.672, 9.78], [2.876, 1.287, 7.448], [4.103, 1.71, 11.946], [8.455, 3.114, 7.515], [5.592, 3.574, 5.767], [7.196, 4.484, 14.521], [9.53, 8.482, 6.111], [0.432, 0.506, 7.44], [6.58, 5.996, 5.824], [1.726, 0.815, 5.162], [3.306, 5.665, 9.697], [4.114, 5.325, 6.758], [0.811, 6.047, 8.451], [7.326, 1.817, 5.486], [7.166, 7.154, 10.994], [4.994, 9.619, 13.771], [4.062, 2.939, 12.986], [6.284, 9.56, 12.872], [1.43, 6.865, 7.199], [5.41, 1.308, 11.068], [1.761, 5.754, 6.048], [7.828, 3.108, 10.862], [1.265, 4.386, 10.572], [8.563, 4.352, 5.216], [4.224, 8.136, 9.804], [5.712, 1.647, 7.6], [6.422, 0.377, 11.896], [5.797, 2.002, 6.029], [8.329, 6.465, 11.804], [2.737, 7.598, 7.829], [9.898, 2.016, 5.52], [8.802, 2.143, 22.644], [10.276, 9.142, 24.029], [4.837, 3.95, 20.412], [10.277, 2.142, 24.029], [2.438, 7.392, 22.926], [7.285, 7.381, 20.849], [1.072, 3.89, 24.397], [3.551, 5.642, 22.641], [5.595, 3.265, 13.322], [6.272, 5.644, 22.447], [9.13, 0.393, 24.458], [3.879, 3.892, 24.455], [8.8, 5.645, 22.645], [2.281, 2.077, 18.837], [6.05, 2.146, 20.331], [3.331, 7.615, 18.816], [1.071, 7.393, 24.4], [6.636, 6.674, 16.772], [6.271, 9.142, 22.448], [3.543, 0.425, 19.224], [3.248, 3.656, 16.811], [1.033, 5.797, 20.284], [1.025, 2.141, 22.441], [6.32, 0.392, 24.404], [3.554, 2.142, 22.641], [9.131, 7.394, 24.458], [5.025, 2.141, 24.031], [4.663, 9.319, 18.549], [7.689, 0.393, 22.933], [3.878, 0.393, 24.454], [5.158, 5.14, 18.018], [3.178, 7.371, 16.772], [7.69, 3.893, 22.931], [1.758, 5.752, 15.597], [6.101, 5.629, 20.393], [0.845, 9.168, 20.369], [1.022, 9.141, 22.442], [7.369, 3.951, 20.789], [1.023, 5.643, 22.442], [9.132, 3.895, 24.457], [6.191, 9.069, 20.218], [7.687, 7.394, 22.934], [2.441, 3.891, 22.926], [2.22, 0.366, 20.841], [1.96, 3.759, 15.364], [3.47, 3.813, 18.821], [7.382, 2.217, 18.804], [5.022, 9.142, 24.032], [2.294, 7.496, 20.732], [4.766, 2.023, 18.662], [2.003, 3.903, 20.696], [8.735, 3.849, 19.09], [2.439, 0.393, 22.925], [10.276, 5.643, 24.029], [10.325, 7.554, 20.068], [6.32, 3.892, 24.402], [9.776, 3.09, 20.575], [5.023, 5.641, 24.032], [6.275, 2.141, 22.447], [8.526, 0.462, 18.734], [2.122, 9.271, 18.786], [7.424, 9.258, 18.682], [3.878, 7.392, 24.453], [9.912, 2.155, 18.098], [1.071, 0.393, 24.397], [7.472, 0.425, 20.682], [2.518, 5.703, 18.894], [9.632, -0.651, 17.241], [0.915, 2.059, 20.341], [3.55, 9.143, 22.642], [8.8, 9.143, 22.645], [6.319, 7.392, 24.406], [3.148, 7.296, 14.456], [8.99, -0.005, 16.217], [3.205, 2.515, 14.294], [10.223, 5.228, 18.928], [2.668, 6.786, 15.652], [9.853, 2.922, 16.942], [10.394, 8.069, 11.201], [10.834, 2.864, 15.983], [4.937, 0.357, 20.629], [9.672, 8.286, 13.792], [8.944, 9.357, 14.12], [9.505, -0.076, 14.903], [8.85, 3.849, 16.902], [1.527, 0.246, 13.68], [7.862, 0.679, 16.545], [2.097, 8.699, 12.429], [4.939, 7.262, 19.953], [6.336, 5.798, 17.725], [9.102, 7.313, 17.788], [4.021, 6.832, 12.035], [5.647, 8.875, 16.068], [9.357, 5.606, 13.971], [6.871, 3.835, 13.413], [7.581, 9.516, 13.888], [6.213, 2.923, 16.372], [10.212, 0.3, 19.975], [7.355, 5.502, 18.713]]}, "run_times": ["melt and quench of 2 cells with the learned potential PET-MAD, 64 runs (171 atoms): 2,115 to 7,243 s each on 4 vCPUs (AMD EPYC, Intel Xeon).", "r²SCAN relaxation, 126 runs (171 atoms): 145 to 894 s each on 16 vCPUs (AMD EPYC, Intel Xeon).", "HSE06 single point, 4 runs (171 atoms): 556 to 896 s each on 16 vCPUs (AMD EPYC, Intel Xeon)."]}